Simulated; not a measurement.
{"property": "migration barrier of a dopant or an impurity", "host": "Y2O3", "host_structure": "bixbyite", "guest": "Mn", "defect": "interstitial Mn", "charge": 2, "unpaired_electrons": 5, "choice_of_charge": "A rough first look in r²SCAN tried the charges +3, +2, +1 and 0. This one was taken as the lowest of those over part of the gap. It needn't be the stable one at a given Fermi level.", "definition": "The highest point of the lowest path that was found on which the guest can travel without end in at least one direction, counted from the defect's lowest form (a form is a relaxed local minimum), at a fixed charge and spin. As for diffusion in equilibrium, the path needn't pass through that form, though a guest that starts there has to get out of it first. The guest may take a host atom's site while that atom stays beside it (within 3.3 Å for the lowest form, unless the path has a lower one, and about 4.7 Å on the way, or 0.3 Å more in the larger cell). It leaves out the energy to form the defect, and any trapping at others.", "method": "Plane-wave PAW DFT in our DFT code, on the host's r²SCAN lattice, with the supercell fixed and all atoms free. Forms were relaxed from many starts and joined by climbing-image elastic bands, in r²SCAN at 420 eV, in 80 sites with one mean-value k-point. The search then went on from its low forms and hops in 320 sites with the Γ point. In all it took 85 relaxations and 21 bands in r²SCAN. r²SCAN's barrier is from single points on the deciding structures, at 520 eV with one mean-value k-point. HSE06's adds to each of those the change from r²SCAN to HSE06 in the 80-site cell, where both relaxed the forms and the bands. HSE06 had no search of its own. The number of unpaired electrons was held, and a path on which it changes could be lower. A charged cell has a uniform background, and no correction, which would nearly cancel in a barrier. There is no zero-point, thermal, spin–orbit or added dispersion term.", "known_errors": "Against measured barriers of interstitials, r²SCAN missed 13 in covalent semiconductors, mostly silicon, by 0.11 eV on average (at worst 0.75 too low); 5 of H, Li and He in TiO₂, SnO₂ and In₂O₃ by 0.42 eV on average (at worst 1.15 too low); and 10 loosely measured ones, most in nitrides, by 0.43 eV on average (at worst 1.15 too low). HSE06 did about as well. None was of a halogen or in HfO₂, ZrO₂ or Al₂O₃, and a measured barrier can include trapping or be along a harder direction. The search can miss a lower form or path. A second one, with other random starts and twice the effort, moved 3 of 97 barriers by over 0.1 eV. VASP, on the same structures, came within 0.02 eV of 18 r²SCAN barriers of closed-shell defects in hosts with a gap, on average, and 0.11 at worst.", "migration_barrier_eV": {"r2SCAN": 0.62, "HSE06": 0.71}, "r2SCAN_barrier_is_for_travel": "in all three dimensions", "directions": {"about": "These are r²SCAN's as relaxed, and those by extent count from form A. Directions and planes are in the conventional cell, and stand for their equivalents, which together may span more dimensions than one path does. All but the lowest had a lighter search, and so are upper bounds.", "r2SCAN_barriers_by_extent_of_travel_eV": {"in all three dimensions": 0.62}}, "path": {"about": "Structures and energies here are r²SCAN's as relaxed, before the final single points, and energies count from form A. A letter stands for all of a form's copies by symmetry, and a hop may be taken either way. Up to five of the lowest forms are listed, with those on the path. Other atoms than those named may lie well off their sites.", "forms": {"A": {"r2SCAN_energy_eV": 0.0, "is": "Mn between the sites. Nearest to the guest are 4 O at 1.95 to 2.09 Å."}, "B": {"r2SCAN_energy_eV": 0.09, "is": "Mn between the sites. Nearest to the guest are 6 O at 2.20 to 2.21 Å."}, "C": {"r2SCAN_energy_eV": 0.24, "is": "Mn between the sites. Nearest to the guest are 3 O at 2.13 Å and 3 O at 2.38 Å."}}, "hops": [{"hop": 1, "between": ["A", "C"], "largest_moves": "Mn by 2.2 Å", "r2SCAN_energies_along_it_eV": [0.0, 0.33, 0.62, 0.5, 0.31, 0.24], "is_the_highest": true}], "a_sequence_of_hops_that_repeats": [1, 1], "at_the_highest_saddle": "Nearest to the guest are 3 O at 1.89 to 1.94 Å."}, "r2SCAN_as_relaxed_by_sites_in_the_supercell_eV": {"80": 0.68, "320": 0.62, "80, for the larger cell's form and saddle": 0.68}, "structures": {"about": "The cells are the host's r²SCAN ones. The atoms are those within 4.5 Å of the guest, in Å from it, as r²SCAN relaxed them. The saddle needn't lie beside the lowest form.", "space_group": "Ia-3 (206)", "conventional_cell_ang": [[10.609, 0.0, 0.0], [0.0, 10.609, 0.0], [0.0, 0.0, 10.609]], "supercell_ang": [[-10.609, 10.609, 10.609], [10.609, -10.609, 10.609], [10.609, 10.609, -10.609]], "lowest_form": ["Mn 0.00 0.00 0.00", "O 1.03 -1.19 -1.14", "O -1.04 -1.19 1.14", "O 1.34 1.08 1.19", "O -1.34 1.08 -1.20", "Y 0.00 2.70 0.00", "O 1.39 1.70 -1.57", "O -1.40 1.70 1.57", "Y 2.84 0.22 -0.38", "Y -2.84 0.22 0.38", "Y -0.08 0.26 2.87", "Y 0.08 0.26 -2.87", "Y 0.00 -2.98 0.00", "O 3.83 -0.83 1.27", "O -3.83 -0.83 -1.27", "O 1.34 -1.28 3.70", "O -1.34 -1.28 -3.70", "O 1.38 -3.65 1.62", "O -1.38 -3.65 -1.62", "Y -2.33 -2.50 2.67", "Y 2.33 -2.50 -2.67", "O -1.55 -0.88 4.05", "O 1.55 -0.88 -4.05", "O 1.08 4.13 1.19", "O -1.08 4.13 -1.19", "O 3.93 -1.29 -1.62", "O -3.93 -1.29 1.61"], "highest_saddle": ["Mn 0.00 0.00 0.00", "O 0.73 0.39 -1.70", "O -1.65 0.56 0.79", "O 0.70 -1.77 0.39", "Y -0.95 2.34 -0.90", "Y -0.81 -1.23 2.27", "Y 2.57 -0.82 -0.74", "O 0.69 2.87 0.61", "O -2.18 0.87 -2.05", "O 0.31 0.48 3.13", "Y -3.05 -0.76 -0.67", "O -2.18 -2.32 0.78", "O 3.12 0.84 0.68", "O -1.72 -2.00 -2.11", "Y -0.71 -0.41 -3.37", "Y 1.94 1.88 2.30", "Y -0.72 -3.43 -0.65", "O 0.39 3.34 -2.26", "Y 2.01 1.91 -2.99", "O -2.16 3.50 0.42", "O 0.76 -2.41 3.28", "O 3.61 -2.05 0.81", "Y -3.39 1.93 1.67", "O 3.62 0.51 -2.19", "Y 2.00 -3.41 1.66"]}, "warnings_in_any_run_including_those_set_aside": {"cutoff_below_recommended": "The cutoff of 420 eV is below the recommended 500 eV.", "changed_orbitals": "An atom's p, d or f electrons moved to other orbitals or atoms between two SCF runs.", "changed_spin": "The magnetic moment of an atom or the cell changed by 0.3 Bohr magnetons between two SCF runs.", "neb_end_point": "The first end point is at least 0.270 eV higher than another geometry on the same side of the energy maximum, so the barrier from this end point is underestimated."}, "run_times": ["a first look at one charge, with several r²SCAN relaxations side by side, in our DFT code (81 atoms): 566 s on 16 vCPUs (AMD EPYC).", "a stretch of the search, which is many r²SCAN relaxations and elastic bands, in our DFT code (81 atoms): 4,300 s on 16 vCPUs (AMD EPYC).", "r²SCAN single point, in our DFT code, 2 runs (81 atoms): 22 to 42 s each on 16 vCPUs (AMD EPYC, Intel Xeon).", "a stretch of the search, which is many r²SCAN relaxations and elastic bands, in our DFT code (321 atoms): 2,168 s on 32 vCPUs (AMD EPYC).", "r²SCAN single point, at the higher cutoff and on the finer mesh, in our DFT code, 3 runs (321 atoms): 328 to 362 s each on 16 vCPUs (AMD EPYC).", "relaxations in r²SCAN and then in HSE06, in our DFT code, 2 runs (81 atoms): 167 to 179 s each on 16 vCPUs (AMD EPYC).", "elastic bands in r²SCAN and then in HSE06, with their ends' relaxations, in our DFT code (81 atoms): 724 s on 16 vCPUs (AMD EPYC).", "HSE06 single point, in our DFT code (81 atoms): 121 s on 16 vCPUs (AMD EPYC)."]}